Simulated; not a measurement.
{"formula": "Nd3CuSnS7", "space_group": "P6_3", "property": "dielectric response", "method": {"name": "r²SCAN perturbation theory, at 0 K", "program": "our DFT code", "known_error": "In our tests against measurements, in r²SCAN, electronic permittivities over 5, in transition metals' compounds, were typically 16% too high (12 crystals), and static ones under 20 in those compounds were 13% off (10, mostly measured at room temperature), but no tested crystal had 4f in the core without being an oxide."}, "notes": ["Our six compounds of Cu had electronic permittivities 15 to 38% too high.", "The indices and the reflectance, at normal incidence, hold well below the gap and above the vibrations, and the polarisability is by Clausius and Mossotti's relation. A single permittivity is a mean over directions, and the single index and the reflectance follow from the mean electronic permittivity. The principal indices are listed lowest first, and the birefringence is their spread.", "Tensors have x along a and y in the plane of a and b, and a Born tensor is that of the atom at its site's listed position, with a row for each direction of the field. An element's sites are numbered in the structure's order.", "The listed frequencies are harmonic, at Γ and transverse, with each degenerate set given once. Stability away from Γ wasn't calculated.", "The static permittivity is for a cell that keeps its shape, so it leaves out any part from a piezoelectric strain.", "The values leave out spin–orbit coupling.", "The remaining notes are on the crystal's structure and ground state.", "Nd is calculated as trivalent, with its 4f electrons held in the core, so their moment and levels are left out. Its PAW file is pslibrary's, regenerated with an added f projector that was set by agreement with VASP.", "r²SCAN puts Cu's and Ag's filled d levels too high, so such a compound's gap is typically 0.6 to 1.1 eV too narrow, and can close.", "The ground state's values with spin–orbit coupling are our DFT code's without it, plus the changes that VASP finds in r²SCAN, since our DFT code can't add it with our PAW files that hold 4f electrons in the core."], "structure": {"cell": {"a": 10.079, "c": 6.232}, "sites": [["Nd", "6c", 0.144, 0.3589, 0], ["Cu", "2a", 0, 0, 0.0827], ["Sn", "2b", "1/3", "2/3", 0.4294], ["S", "2b", "1/3", "2/3", 0.8096], ["S", "6c", 0.0875, 0.568, 0.26], ["S", "6c", 0.1054, 0.2545, 0.5607]], "relaxed_in": "r²SCAN", "starting_structure": "a calculated one from the Materials Project"}, "values": {"static_permittivity": 15.0, "electronic_permittivity": 7.03, "ionic_permittivity": 7.98, "refractive_index": 2.65, "principal_refractive_indices": [2.614, 2.669, 2.669], "birefringence": 0.055, "reflectance_below_the_gap": 0.204, "electronic_polarisability_Å3_per_formula_unit": 43.7, "static_permittivity_tensor": [[14.8, 0, 0], [0, 14.8, 0], [0, 0, 15.4]], "electronic_permittivity_tensor": [[7.12, 0, 0], [0, 7.12, 0], [0, 0, 6.83]], "born_charges_e": [{"site": "Nd", "mean": 4.16, "tensor": [[3.55, -0.15, 0.26], [-0.03, 5.16, 0.48], [0.12, -0.2, 3.77]]}, {"site": "Cu", "mean": 0.21, "tensor": [[0.19, -0.04, 0], [0.04, 0.19, 0], [0, 0, 0.24]]}, {"site": "Sn", "mean": 3.29, "tensor": [[3.15, 0.14, 0], [-0.14, 3.15, 0], [0, 0, 3.58]]}, {"site": "S1", "mean": -2.3, "tensor": [[-2.15, -0.04, 0], [0.04, -2.15, 0], [0, 0, -2.58]]}, {"site": "S2", "mean": -2.22, "tensor": [[-2.48, 0.2, 0.13], [0.27, -2.33, -0.16], [0.38, -0.06, -1.86]]}, {"site": "S3", "mean": -2.33, "tensor": [[-2.97, -0.07, 0.1], [-0.22, -1.71, -0.31], [0.07, -0.22, -2.32]]}], "infrared_active_frequencies_cm-1": [44, 73, 75, 89, 107, 118, 122, 156, 175, 177, 185, 195, 206, 214, 225, 248, 287, 304, 311, 345, 350, 384], "permittivity_that_each_adds": [0.16, 0.49, 0.01, 0.17, 0.39, 0.15, 0.87, 0.39, 0.08, 0.72, 0.43, 0.61, 0.71, 0.39, 1.88, 0.01, 0.24, 0.04, 0.02, 0.01, 0.14, 0.09], "other_optical_frequencies_cm-1": [66, 72, 79, 81, 84, 96, 104, 115, 133, 144, 179, 182, 203, 212, 214, 230, 240, 266, 275, 297, 312, 348, 358, 383], "highest_polar_longitudinal_frequency_cm-1": 394}, "ground_state": {"method": "r²SCAN", "program": "our DFT code", "energy_above_hull_meV_per_atom": 0, "magnetic_order_without_4f_moments": "none"}, "notes_on_the_results": {"notes": ["Of the 7.98 that the ions add to the mean permittivity, 1.88 comes from the vibration at 225 cm⁻¹ (kinetic energy 87% S), 0.87 from that at 122 cm⁻¹ (49% Nd, 26% S and 24% Cu) and 0.72 from that at 177 cm⁻¹ (71% S and 20% Nd). The lowest vibration that adds 0.1 or more is at 44 cm⁻¹ (84% Nd and 14% S), and adds 0.16. The polar vibrations' mean frequency, weighted by what each adds and taken over inverse squares, is 135 cm⁻¹.", "The lowest optical vibration's kinetic energy is 84% Nd and 14% S, and the highest one's 81% S and 19% Sn."]}, "run_times": {"this_property": ["Our DFT code, r²SCAN DFPT Γ-point phonons, permittivity and Born charges with their ground state (24 atoms, 45 k-points, 96-point k-mesh for the field's response in a reduced basis): 21 min on 16 vCPUs (AMD EPYC)."]}}